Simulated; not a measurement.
{"formula": "Cd3ZnTe4", "space_group": "I-42m", "property": "point defect", "of": {"defect": "interstitial Te"}, "method": {"name": "r²SCAN+rVV10 supercell at one k-point, searched from several starting structures in PBEsol, corrected for its size, and set against HSE06's band edges", "program": "VASP 6.6.1, with our DFT code for the band edges and the permittivity, and pydefect 0.10.1 for the correction", "known_error": "This sort of defect wasn't checked systematically, but donors' levels deeper than 0.1 eV were 0.4 eV from measured ones on average, and anion vacancies' 0.6 eV; formation energies were 0.5 eV off for Schottky and Frenkel pairs, nearly all in halides, and a like calculation of neutral oxygen vacancies was 0.8 eV off."}, "notes": ["Charges from +2 to −2 were calculated, in a supercell of 48 atoms whose images lie 12.0 Å apart. There, at one mean-value k-point, away from Γ, VASP relaxed 16 defect structures with PBEsol, and then, with r²SCAN+rVV10, the best at each charge that the defect held. A relaxation stops, often at its first step in the second functional, once it is predicted to gain under 4 meV more in the first or 8 meV in the second, and that gain is counted. One that runs out of steps may have up to 50 meV left. The size correction (after Kumagai and Oba) uses a static permittivity of 10.4 to 10.5 by axis.", "Each charge's spin was chosen in PBEsol, at a k-point that splits degenerate levels, so a higher one may be the true one. Only its likeliest places were calculated, so a lower one may have been missed. Only the nearest neighbours are listed, so longer bonds may be left out.", "The remaining notes are on the crystal's structure and ground state.", "The gap in r²SCAN+rVV10 is typically 20 to 30% too narrow, by our tests.", "With spin–orbit coupling a gap in r²SCAN+rVV10 is usually too narrow, so it needn't be nearer the real one than the gap without."], "values": {"host_band_gap_eV": 1.71, "stable_charges": [1, 0], "transition_levels": [{"charges": "+1/0", "above_valence_band_eV": 0.32, "below_conduction_band_eV": 1.39}], "formation_energy_with_fermi_level_at_valence_band_top_eV": {"+2": 1.63, "+1": 1.47, "0": 1.78, "-1": 4.48, "-2": 6.07}, "formation_energy_with_fermi_level_in_mid_gap_eV": 1.78, "growth_for_these_energies": {"favours_the_defect": "most", "chemical_potentials_from_elements_at_0_K_eV": {"Te": 0.0}, "in_equilibrium_with": ["elemental Te"]}, "opposite_growth": {"chemical_potentials_from_elements_at_0_K_eV": {"Te": -1.03}, "in_equilibrium_with": ["elemental Cd", "solid ZnTe from the Materials Project"], "adds_to_formation_energy_eV": 1.03}, "unpaired_electrons": {"+1": 1, "0": 0}, "capture_of_a_carrier": {"charge_before": 1, "captures": "electron", "zero_phonon_line_eV": 1.39, "relaxation_energy_eV": 0.18, "mean_phonon_energy_meV": 15, "huang_rhys_factor": 11.5, "classical_barrier_to_nonradiative_capture_eV": 2.09, "emission_peak_if_radiative_eV": 1.22, "emission_width_at_300_K_eV": 0.23}}, "structure": {"cell": {"a": 6.409, "c": 12.79}, "sites": [["Cd", "2a", 0, 0, 0], ["Cd", "4d", 0, 0.5, 0.25], ["Zn", "2b", 0, 0, 0.5], ["Te", "8i", 0.2377, 0.2377, 0.3803]], "relaxed_in": "r²SCAN+rVV10", "starting_structure": "a calculated one from the Alexandria database"}, "ground_state": {"method": "r²SCAN+rVV10", "program": "our DFT code", "energy_above_hull_meV_per_atom": 4, "magnetic_order": "none"}, "notes_on_the_results": {"notes": ["Aligned by the mean electrostatic potential, HSE06's valence-band top lies 0.23 eV below r²SCAN+rVV10's, and its conduction-band bottom 0.19 eV above r²SCAN+rVV10's, whose gap is 1.29 eV with the supercell's settings. These values leave out spin–orbit coupling, which narrows the ground state's gap by 0.27 eV. Unless it is said below, a deep level stays put while those edges move, so its depth changes by that edge's shift.", "No negative state was found to be stable in the gap (though the crossing (0/−2) lies only 0.43 eV inside the conduction band).", "At a charge of 0, it has 3 Cd at 2.74 to 3.03 Å and 1 Te at 2.81 Å, and one Te atom has moved 1.3 Å away from it. At a charge of +1, with one unpaired electron and 69% of the atoms' spin on two Te, it has 1 Te at 2.74 Å and 3 Cd at 2.79 to 3.14 Å, and one Te atom has moved 1.3 Å away from it.", "At a charge of +2 it or the atoms near it can rearrange, but the best such structure that was found misses being stable by 0.16 eV where it comes nearest: it has 3 Te at 2.89 to 2.96 Å and 3 Cd at 3.01 to 3.09 Å.", "These energies put the crystal 4 meV per atom above its competing phases of other formulas, which is within the functional's error, so it is taken as level with them, which narrows the chemical potentials' range or fixes them.", "At a charge of +1 the defect can capture an electron from the conduction-band bottom, which frees 1.39 eV. The atoms then move, by 3.6 amu^½ Å in mass-weighted distance, and give 0.18 eV to phonons, so the emission peaks at 1.22 eV. Of that relaxation, 0.06 eV is the correction for the cell's size, mostly for the ions' polarisation beyond it. The motion and its forces are only those within the cell. By the forces that set off that motion, the phonons' mean energy is 15 meV, and so the Huang–Rhys factor is 12. That makes the band 0.12 eV wide at half its height in the cold, and 0.23 eV at 300 K. The two states' parabolas cross 2.1 eV up, which is the classical barrier to capture without light. Any error in HSE06's gap passes into these energies. Stiff modes rule the phonons' mean energy, so the Huang–Rhys factor is a lower bound. In our tests in GaN, this method's emission peaks were 0.15 to 0.9 eV too low."]}, "run_times": {"this_property": ["Our DFT code, r²SCAN single point, 2 runs (8 atoms): 5 s (32 k-points) and 12 s (147 k-points) on 4 vCPUs (Intel Xeon).", "Our DFT code, r²SCAN single point with band energies, 3 runs (8 atoms): from 6 s (32 k-points, bands at 3 k-points) to 19 s (32 k-points, bands at 39 k-points) on 4 vCPUs, summing to 40 s.", "Our DFT code, HSE06 single point (8 atoms, 75 k-points): 46 s on 16 vCPUs (Intel Xeon).", "Our DFT code, r²SCAN DFPT Γ-point phonons, permittivity and Born charges with their ground state (8 atoms, 5×5×5 k-mesh, 7×7×7 k-mesh for the density and further k-points of its own for the field's response): 4.1 min on 4 vCPUs (Intel Xeon 6975P-C).", "pydefect, finite-size charge corrections, 16 runs: 2 to 3 s each on 4 vCPUs, summing to 39 s.", "Its runs, timed or not, include those on the perfect crystal, and any on an element, but not those behind its hull of competing phases."]}}